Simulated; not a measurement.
{"formula": "Y2ZrCo2", "space_group": "Immm", "property": "a calculation that gave no result", "of": {"calculation": "the spins' linear response", "settings": {"transition": "Néel", "functional": "r2SCAN"}}, "method": {"name": "the spins' linear response, for the crystal as relaxed in r²SCAN", "program": "dft"}, "notes": ["The remaining notes are on the crystal's structure and ground state.", "r²SCAN puts the magnetic metals Cr, Fe and Co too low in energy beside many of their compounds, so one that has been made can seem unstable, most of all where that element is among its competing phases.", "r²SCAN can give a metal moments that are too large, or that the real one lacks, and can choose the wrong order."], "caution": "The crystal's structure or ground state is in some doubt; see the notes after the results.", "structure": {"cell": {"a": 3.765, "b": 5.783, "c": 9.509}, "sites": [["Y", "4i", 0, 0, 0.3005], ["Zr", "2b", 0, 0.5, 0.5], ["Co", "4g", 0, 0.3031, 0]], "relaxed_in": "r²SCAN", "starting_structure": "a calculated one from the Alexandria database"}, "ground_state": {"method": "r²SCAN", "program": "dft", "energy_above_hull_meV_per_atom": 101, "magnetic_order": "antiferromagnetic"}, "notes_on_the_results": {"notes": ["The calculation in r²SCAN gave no ordering temperature. The response couldn't be completed, as happens where a moment dies on the finer mesh or the state is unstable, so there are no values.", "The remaining notes are on the crystal's structure and ground state.", "In its magnetic order, a distortion strains the crystal by up to 0.3% and shifts atoms by up to 0.02 Å, which is averaged out in the structure that is given."]}, "run_times": {"this_calculation": ["r²SCAN single point (10 atoms, 100 k-points, spin-polarised, light settings): 30 s on 4 vCPUs (AMD EPYC).", "r²SCAN single point with exchange couplings, stopped by an error (10 atoms, 512 k-points, spin-polarised): 10 min on 16 vCPUs (AMD EPYC).", "Together these used 2.8 vCPU-hours."]}}